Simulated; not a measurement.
{"formula": "ScTiCoRu", "space_group": "P4mm", "property": "plasma frequency and Fermi velocity", "method": {"name": "r²SCAN", "program": "The DFT code and BoltzTraP2 26.3.1", "known_error": "In our tests on 28 metals, its plasma frequencies missed the measured ones by 13% in the median and were mostly too high, most of all in the magnets Fe and FeSn, at 1.7 and 2.6 times the measured."}, "notes": ["BoltzTraP2 interpolated the bands from 408 irreducible k-points. The sums over the Fermi surface are at 300 K, without spin–orbit coupling. The plasma frequency is Drude's, unscreened. All electrons are taken to have one mean free path λ, which isn't calculated. Correlations that make electrons heavier are left out.", "These are the figures of the magnetic order that is given, and can change much with that order.", "The remaining notes are on the crystal's structure and ground state.", "r²SCAN puts the magnetic metals Cr, Fe and Co too low in energy beside many of their compounds, so one that has been made can seem unstable, most of all where that element is among its competing phases.", "r²SCAN can give a metal moments that are too large, or that the real one lacks, and can choose the wrong order."], "caution": "The crystal's structure or ground state is in some doubt; see the notes after the results.", "structure": {"cell": {"a": 3.104, "c": 6.184}, "sites": [["Sc", "1a", 0, 0, 0], ["Ti", "1a", 0, 0, 0.4946], ["Co", "1b", 0.5, 0.5, 0.263], ["Ru", "1b", 0.5, 0.5, 0.7264]], "relaxed_in": "r²SCAN", "starting_structure": "a calculated one from the Alexandria database"}, "values": {"plasma_frequency_eV": 3.39, "rms_fermi_velocity_1e5_m_per_s": 4.68, "resistivity_times_mean_free_path_1e-16_ohm_m2": 21.5, "lowest_plasma_frequency_eV": 2.99, "highest_plasma_frequency_eV": 3.57, "resistivity_times_mean_free_path_along_best_axis_1e-16_ohm_m2": 18.4, "resistivity_times_mean_free_path_along_worst_axis_1e-16_ohm_m2": 32.3}, "ground_state": {"method": "r²SCAN", "program": "dft", "energy_above_hull_meV_per_atom": 15, "magnetic_order": "antiferromagnetic", "kind_of_order_is_decided_in_this_method": false}, "notes_on_the_results": {"notes": ["The plasma frequency is 3.57 eV in the ab plane and 2.99 along c, with a root mean square of 3.39. On their own k-mesh, these sums have 0.30 states per eV and atom at the Fermi level.", "The resistivity times λ is 18.4 × 10⁻¹⁶ Ω m² in the ab plane and 32.3 along c, with a harmonic mean of 21.5.", "The remaining notes are on the crystal's structure and ground state.", "The magnetic order is undecided, since the lowest states are too close to rank with confidence."]}, "run_times": {"this_property": ["r²SCAN single point with band energies, 5 runs (8 atoms, 1,800 k-points, spin-polarised): from 21 s (bands at 84 k-points) to 44 s (bands at 180 k-points) on 16 vCPUs (AMD EPYC), summing to 2.9 min.", "BoltzTraP2, band interpolation and Boltzmann transport, 3 runs (8 atoms, 8 bands): from 6 s (180 irreducible k-points) to 8 s (408 irreducible k-points) on 4 vCPUs (AMD EPYC), summing to 21 s.", "Together these used 48 vCPU-minutes."]}}